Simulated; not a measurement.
{"formula": "Ag2Au3Al2", "space_group": "C2/m", "property": "Bader charges", "method": {"name": "r²SCAN, with Bader's analysis of the density", "program": "our DFT code", "known_error": "In our tests on over 100 crystals, our DFT code's and VASP's mean charges of an element differed by 0.01 e in the median, and by about 0.3 e at most, in perchlorates, where our DFT code's match a calculation with all the electrons."}, "notes": ["Sites are numbered by element in the order of the structure's list, and are given only where an element's atoms differ by 0.05 e or more.", "A Bader charge is not an oxidation state: in a salt it's usually smaller, and in an alloy it also counts how the atoms share the space.", "Our own script averages the atoms' charges, and gives any maximum of the density on a bond between two like atoms of a non-metal or metalloid to those atoms.", "Electrons between the atoms, as in an electride, count as an atom's unless the density has a maximum there.", "The values leave out spin–orbit coupling."], "structure": {"cell": {"a": 9.238, "b": 4.141, "c": 6.799, "beta": 110.49}, "sites": [["Ag", "4i", 0.3544, 0, 0.2173], ["Au", "2a", 0, 0, 0], ["Au", "4i", 0.1283, 0, 0.4448], ["Al", "4i", 0.3515, 0, 0.7953]], "relaxed_in": "r²SCAN", "starting_structure": "a calculated one from the Alexandria database"}, "values": {"mean_charges_e": {"Ag": -0.11, "Au": -1.1, "Al": 1.75}, "charges_of_unlike_sites_e": {"Au1": -1.51, "Au2": -0.89}, "mean_basin_volumes_Å3": {"Ag": 19.1, "Au": 22.8, "Al": 7.6}}, "ground_state": {"method": "r²SCAN", "program": "our DFT code", "energy_above_hull_meV_per_atom": 101, "magnetic_order": "none"}, "run_times": {"this_property": ["Our DFT code, r²SCAN single point with Bader charges (7 atoms, 810 k-points): 12 s on 16 vCPUs (AMD EPYC)."]}}